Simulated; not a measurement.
{"formula": "Pt6CuAl5", "space_group": "Immm", "property": "relaxed structure and formation energy", "method": {"name": "r²SCAN", "program": "our DFT code", "known_error": "On alloys and other crystals with few anions or none in our tests, it missed measured formation enthalpies by 0.05 eV per atom and volumes by 1.5% on average. Its competing phases and elements may have used any of our builds. Put on one zero, their energies agreed within 0.13 meV per atom in nine of ten, but about one magnetic run in fifty ended in another state."}, "notes": ["A learned potential took the relaxation's first steps, and DFT finished it. No distortion of lower symmetry was looked for, except any that an order of spins or orbitals brings, so the crystal may be unstable against one.", "The values with spin–orbit coupling rest on a further run, with no atom moved. All the others leave it out. In our tests on six compounds, our DFT code and VASP differed by 0.01 eV per atom on average in the coupling's effect on the formation energy.", "The hull is built from a list of measured and predicted phases of these elements, in the same method. Most of those were relaxed by a learned potential and then loosely by DFT, which in a few left the potential's cell as it was.", "In our tests the cohesive energies of 22 transition metals missed by 0.4 eV per atom on average, and a compound carries its elements' errors in proportion.", "The states at the Fermi level are averaged over about 0.1 eV.", "A label such as Pt1 counts that element's sites, in the structure's order.", "The formation energy is relative to fcc Pt, fcc Cu and fcc Al.", "Our list of phases has no other structure of this formula, so none was compared."], "structure": {"cell": {"a": 4.023, "b": 7.077, "c": 11.948}, "sites": [["Pt", "4g", 0, 0.2627, 0], ["Pt", "8l", 0, 0.2285, 0.331], ["Cu", "2b", 0, 0.5, 0.5], ["Al", "2c", 0.5, 0.5, 0], ["Al", "4i", 0, 0, 0.1522], ["Al", "4j", 0.5, 0, 0.3243]], "relaxed_in": "r²SCAN", "before_relaxation": {"source": "a calculated one from the Alexandria database", "space_group": "Immm", "cell": {"a": 4.094, "b": 7.081, "c": 12.063}, "sites": [["Pt", "4g", 0, 0.2648, 0], ["Pt", "8l", 0, 0.2249, 0.3306], ["Cu", "2b", 0, 0.5, 0.5], ["Al", "2c", 0.5, 0.5, 0], ["Al", "4i", 0, 0, 0.1507], ["Al", "4j", 0.5, 0, 0.3228]]}}, "values": {"formation_energy_eV_per_atom": -0.936, "energy_above_hull_meV_per_atom": 56, "cohesive_energy_eV_per_atom": 5.6, "band_gap_eV": 0.0, "states_at_fermi_level_per_eV_per_atom": 0.26, "unenhanced_sommerfeld_coefficient_mJ_per_K2_per_mol_of_atoms": 0.62, "density_g_per_cm3": 13.37, "volume_Å3_per_atom": 14.17, "magnetic_order": "none", "formation_energy_with_spin_orbit_eV_per_atom": -0.908, "band_gap_with_spin_orbit_eV": 0.0, "states_at_fermi_level_with_spin_orbit_per_eV_per_atom": 0.27, "dimensions_of_bonding": 3, "is_polar": false, "nearest_neighbours_Å": {"Pt–Al": 2.58, "Cu–Al": 2.71}, "neighbours": {"Pt1": "6 Al (2 at 2.60, 2 at 2.62 and 2 at 2.69 Å), 2 Cu at 2.74 Å and 4 Pt at 2.85 Å [cuboctahedron]", "Pt2": "7 Al at 2.58 to 2.79 Å, 1 Cu at 2.79 Å and 4 Pt (2 at 2.81 and 2 at 2.85 Å)", "Cu": "4 Al at 2.71 Å and 8 Pt (4 at 2.74 and 4 at 2.79 Å) [cuboctahedron]", "Al1": "8 Pt (4 at 2.59 and 4 at 2.62 Å) and 4 Al at 2.91 Å [cuboctahedron]", "Al2": "8 Pt (2 at 2.60, 2 at 2.68 and 4 at 2.79 Å), 2 Cu at 2.71 Å and 2 Al at 2.88 Å [cuboctahedron]", "Al3": "8 Pt (4 at 2.58, 2 at 2.67 and 2 at 2.69 Å) and 4 Al (2 at 2.88 and 2 at 2.91 Å) [cuboctahedron]"}, "lowest_mixture_of_other_formulas": [{"formula": "PtAl", "space_group": "P2_13", "share_of_atoms": 0.667, "formation_energy_eV_per_atom": -1.11, "structure_is_from": "the Materials Project"}, {"formula": "Pt2CuAl", "space_group": "I4/mmm", "share_of_atoms": 0.333, "formation_energy_eV_per_atom": -0.758, "structure_is_from": "Alexandria"}], "energy_above_that_mixture_meV_per_atom": 56}, "notes_on_the_results": {"notes": ["No lower state came from starting with parallel spins."]}, "run_times": {"relaxation_and_ground_state": ["The learned potential PET-MAD, first guess at the structure, which DFT may not use (12 atoms): 13 s on 4 vCPUs (AMD EPYC).", "Our DFT code, r²SCAN single point, 4 runs (12 atoms): from 10 s (225 k-points, light settings) to 17 s (225 k-points, spin-polarised, light settings) on 4 vCPUs (AMD EPYC), summing to 56 s.", "Our DFT code, r²SCAN single point (12 atoms, 540 k-points): 9 s on 16 vCPUs (AMD EPYC).", "Our DFT code, r²SCAN relaxation, 2 runs (12 atoms, 7 steps): 16 s (243 k-points) and 18 s (540 k-points) on 16 vCPUs (AMD EPYC).", "Our DFT code, r²SCAN single point with band energies (12 atoms, 300 k-points, bands at 233 k-points): 17 s on 16 vCPUs (AMD EPYC).", "Our DFT code, r²SCAN single point with density of states (12 atoms, 135 k-points, 1,080-point k-mesh for the density of states): 11 s on 16 vCPUs (AMD EPYC).", "Our DFT code, r²SCAN+SOC single point with density of states (12 atoms, 135 k-points, 1,080-point k-mesh for the density of states): 32 s on 16 vCPUs (AMD EPYC).", "Together these used 32 vCPU-minutes."]}}